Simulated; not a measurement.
{"material": "Pt₃Te₄ on 6H-SiC(000-1)", "family": "contacts to silicon carbide", "design": {"semiconductor": "6H-SiC", "face": "(000-1)", "contact": "Pt3Te4"}, "name": "Pt₃Te₄ on 6H-SiC(000-1)", "semiconductor": "6H-SiC", "semiconductor_face": "(000-1)", "contact": "Pt3Te4", "contact_structure": "relaxed from COD 8104024", "contact_space_group": "R-3m", "spin": "none, so any magnetic order is left out", "terminating_element": null, "segregated_element": null, "method": "Periodic cells of alternating semiconductor and contact, each with two interfaces and its own orientation of the contact, which takes the strain. The learned potential PET-MAD chose each cell's endings and arrangement. Our DFT code then relaxed all but the semiconductor's middle in r²SCAN (PAW, 480 eV). A barrier joins r²SCAN's Fermi level to the bulk's HSE06 band edges through the electrostatic potential in that middle, with spin–orbit coupling in the valence edge. It is the named face's, and the interface energy is the mean of that face's and the opposite one's. The interface energy is against the bulk semiconductor and the strained contact, whose strain energy is the learned potential's, at the chemical potentials given, which are in the middle of any range that is left free, and against the pure element for any added atoms. That with no reservoir has each cell at the potentials that favour it least, of those that the two crystals allow. A relaxation has settled once its forces are under 0.12 eV/Å and the next step promises under 0.03 eV, or once they are under 0.35 eV/Å and two steps have gained under 0.03 eV.", "check_against_measurements": {"summary": "This method failed its comparison with measurements on such contacts. Against 8 published barriers of cleanly laid or reacted contacts on bare 6H-SiC, it was 0.39 eV off (root mean square), and 0.18 eV too high on average. Seven more, on oxygen-covered 3C-SiC, were 0.71 eV too low. Over all 15, the difference between two contacts was 0.51 eV off, which is worse than the 0.41 eV of predicting none, and had the right sign in only 12 of 23 pairs that differ by 0.2 eV or more. Most compounds, and interface energies, are unchecked. The calculated gaps are 0.11 to 0.14 eV under the measured ones in Hara's thesis (Kyoto University). So these values are this method's, and aren't known to be a real contact's.", "properties": {}}, "notes": ["with one cell, the barrier is that of the arrangement found, and another search could give a different one", "on this polar face the barrier is rough, as the potential's slope in the semiconductor's middle is followed in a straight line to the face", "every interface is clean and at 0 K; the search lets the outer 3 to 4 Å of each crystal mix, which for a reactive metal can take up most or all of the contact, as that may be only 11 Å thick", "the search is short and can miss the lowest arrangement, and the barriers have no image lowering or band bending", "the k-mesh is shifted to leave out the zone's centre, so states at a band's very edge aren't sampled; a negative barrier means that the Fermi level lies in the band, and its size is rough", "VASP supplied the band edges' small steps from the k-mesh to the true extrema, and the spin–orbit shift", "the search could add or remove outer atoms, so the element that meets the contact needn't be the one that usually ends this face"], "electron_barrier_eV": 1.31, "hole_barrier_eV": 1.6, "hse06_band_gap_eV": 2.91, "interface_energy_J_per_m2": 0.8, "interface_energy_with_no_reservoir_J_per_m2": 1.22, "values_are": "means over the cells", "cells_without_a_result": 0, "barrier_standard_error_eV": 0.27, "barrier_standard_error_is": "from the 0.27 eV by which such a contact's cells usually scatter", "chemical_potentials_against_the_elements_eV": {"Si": -0.36, "C": -0.36, "Pt": -0.49, "Te": -0.36}, "cells": [{"contact_face": "(0001)", "contact_strains_percent": [1.6, 1.6], "area_angstrom2": 57.4, "formula": "C56Pt25Si63Te32", "electron_barrier_eV": 1.31, "hole_barrier_eV": 1.6, "interface_energy_J_per_m2": 0.8, "rough_electron_barrier_at_the_opposite_face_eV": 1.19, "k_mesh": [4, 4, 1], "largest_force_eV_per_angstrom": 0.087, "relaxation_settled": true, "thickest_mixed_layer_angstrom": 0.0, "contact_atoms": 57, "contact_atoms_over_3.6_angstrom_from_the_semiconductors": 42, "structure_from_the_learned_potential": {"lattice_angstrom": [[6.153, 5.329, 0.0], [-7.692, 2.664, 0.0], [0.796, 2.912, 47.707]], "species": ["Te", "Te", "Te", "Te", "Pt", "Pt", "Pt", "Pt", "Pt", "Si", "Si", "Si", "Si", "Si", "Si", "Si", "C", "C", "C", "C", "C", "C", "C", "Si", "Si", "Si", "Si", "Si", "Si", "Si", "C", "C", "C", "C", "C", "C", "C", "Si", "Si", "Si", "Si", "Si", "Si", "Si", "C", "C", "C", "C", "C", "C", "C", "Si", "Si", "Si", "Si", "Si", "Si", "Si", "C", "C", "C", "C", "C", "C", "C", "Si", "Si", "Si", "Si", "Si", "Si", "Si", "C", "C", "C", "C", "C", "C", "C", "Si", "Si", "Si", "Si", "Si", "Si", "Si", "C", "C", "C", "C", "C", "C", "C", "Si", "Si", "Si", "Si", "Si", "Si", "Si", "C", "C", "C", "C", "C", "C", "C", "Si", "Si", "Si", "Si", "Si", "Si", "Si", "C", "C", "C", "C", "C", "C", "C", "Si", "Si", "Si", "Si", "Si", "Si", "Si", "Pt", "Pt", "Pt", "Pt", "Te", "Te", "Te", "Te", "Te", "Te", "Te", "Te", "Pt", "Pt", "Pt", "Pt", "Te", "Te", "Te", "Te", "Te", "Te", "Te", "Te", "Pt", "Pt", "Pt", "Pt", "Pt", "Pt", "Pt", "Pt", "Te", "Te", "Te", "Te", "Te", "Te", "Te", "Te", "Pt", "Pt", "Pt", "Pt", "Te", "Te", "Te", "Te"], "cartesian_positions_angstrom": [[0.77, 5.806, -14.756], [-2.66, 3.333, -13.728], [4.442, 4.186, -12.889], [0.256, 1.69, -12.884], [-4.686, 4.599, -12.72], [2.73, 6.426, -12.693], [-1.045, 5.117, -12.692], [1.436, 4.099, -12.675], [-5.896, 2.181, -12.662], [-1.496, 4.491, -10.473], [-3.094, 1.722, -10.47], [0.01, 7.134, -10.406], [1.532, 4.422, -10.4], [-4.621, 4.441, -10.401], [4.615, 4.427, -10.315], [0.0, 1.779, -10.311], [-3.053, 3.54, -9.877], [-1.543, 0.881, -9.773], [1.524, 6.204, -9.754], [-0.016, 3.554, -9.753], [-1.528, 6.24, -9.744], [3.078, 3.547, -9.739], [-6.149, 3.574, -9.721], [-3.07, 3.549, -7.928], [1.537, 6.217, -7.872], [-0.005, 3.561, -7.861], [-1.543, 0.888, -7.862], [-1.533, 6.222, -7.858], [3.074, 3.548, -7.851], [-6.15, 3.561, -7.842], [-3.073, 5.318, -7.265], [-1.544, 2.666, -7.264], [-4.603, 2.669, -7.264], [3.076, 5.328, -7.248], [0.0, 5.333, -7.243], [-0.002, 0.006, -7.242], [1.533, 2.672, -7.235], [-4.607, 2.667, -5.358], [-3.074, 5.323, -5.358], [-1.542, 2.667, -5.357], [0.001, 5.331, -5.347], [-0.001, 0.002, -5.345], [1.537, 2.667, -5.343], [3.077, 5.33, -5.349], [-6.149, 3.551, -4.723], [3.08, 3.551, -4.723], [-3.075, 3.552, -4.721], [-1.54, 6.217, -4.722], [-1.54, 0.891, -4.722], [-0.003, 3.554, -4.721], [1.54, 6.22, -4.722], [-6.153, 3.553, -2.831], [3.077, 3.553, -2.831], [-3.077, 3.553, -2.831], [-1.538, 6.217, -2.831], [-1.538, 0.888, -2.831], [0.0, 3.553, -2.831], [1.538, 6.217, -2.831], [0.0, 1.776, -2.204], [1.538, 4.441, -2.204], [-4.615, 4.441, -2.204], [4.615, 4.441, -2.204], [-3.077, 1.776, -2.204], [-1.538, 4.441, -2.204], [0.0, 7.105, -2.204], [0.0, 1.776, -0.317], [1.538, 4.441, -0.317], [-4.615, 4.441, -0.317], [4.615, 4.441, -0.317], [-3.077, 1.776, -0.317], [-1.538, 4.441, -0.317], [0.0, 7.105, -0.317], [-4.615, 2.664, 0.307], [-3.077, 5.329, 0.307], [-1.538, 2.664, 0.307], [0.0, 5.329, 0.307], [0.0, 0.0, 0.307], [1.538, 2.664, 0.307], [3.077, 5.329, 0.307], [-4.615, 2.664, 2.2], [-3.077, 5.329, 2.2], [-1.538, 2.664, 2.2], [0.0, 5.329, 2.2], [0.0, 0.0, 2.2], [1.538, 2.664, 2.2], [3.077, 5.329, 2.2], [0.0, 1.776, 2.831], [1.538, 4.441, 2.831], [-4.615, 4.441, 2.831], [4.615, 4.441, 2.831], [-3.077, 1.776, 2.831], [-1.538, 4.441, 2.831], [0.0, 7.105, 2.831], [0.004, 1.785, 4.718], [1.546, 4.43, 4.718], [-4.627, 4.437, 4.718], [4.612, 4.422, 4.725], [-3.077, 1.774, 4.695], [-1.523, 4.446, 4.725], [-0.013, 7.113, 4.725], [-6.17, 3.561, 5.386], [3.075, 3.53, 5.386], [-3.074, 3.559, 5.296], [-1.539, 6.216, 5.395], [-1.532, 0.879, 5.297], [0.018, 3.559, 5.384], [1.53, 6.213, 5.297], [-3.077, 3.558, 7.154], [-1.531, 0.88, 7.155], [1.53, 6.21, 7.156], [0.019, 3.564, 7.306], [3.079, 3.526, 7.308], [-6.175, 3.558, 7.307], [-1.54, 6.213, 7.316], [-1.542, 2.648, 7.743], [-4.601, 2.664, 7.746], [3.067, 5.336, 7.747], [-0.035, 0.01, 7.938], [0.029, 5.348, 7.938], [-3.073, 5.288, 7.938], [1.538, 2.661, 8.023], [-1.908, 2.681, 9.563], [3.28, 5.634, 9.568], [-4.45, 2.333, 9.569], [5.604, 5.374, 9.807], [0.309, 5.78, 9.807], [-2.84, 4.828, 9.807], [1.54, 2.665, 9.969], [-0.422, 2.0, 11.16], [-4.597, 3.964, 11.161], [1.937, 4.698, 11.162], [-1.542, 6.217, 11.18], [-3.087, 1.783, 12.494], [3.835, 3.417, 12.716], [-6.662, 2.963, 12.717], [-0.265, 4.285, 12.719], [-2.324, 3.995, 15.397], [1.54, 2.665, 15.396], [0.782, 6.647, 15.396], [4.624, 5.346, 15.397], [-4.624, 3.546, 16.767], [-0.77, 2.234, 16.766], [-1.538, 6.218, 16.758], [2.32, 4.881, 16.766], [0.012, 4.458, 18.117], [-3.838, 5.757, 18.117], [-3.076, 1.778, 18.118], [-6.941, 3.113, 18.117], [-2.3, 3.997, 20.95], [1.546, 2.664, 20.949], [0.776, 6.66, 20.95], [4.623, 5.328, 20.95], [-4.608, 3.552, 22.13], [-0.762, 2.219, 22.132], [-1.531, 6.216, 22.132], [2.314, 4.884, 22.132], [0.008, 4.438, 23.58], [-3.838, 5.77, 23.579], [-3.068, 1.775, 23.578], [-6.912, 3.106, 23.578], [-2.298, 3.994, 24.768], [1.548, 2.662, 24.767], [0.78, 6.659, 24.768], [4.625, 5.328, 24.763], [-4.608, 3.553, 27.619], [-0.768, 2.192, 27.595], [-1.536, 6.223, 27.603], [2.334, 4.883, 27.595], [-6.916, 3.104, 28.972], [-3.066, 1.77, 28.964], [-3.834, 5.774, 28.971], [0.012, 4.431, 28.913], [-2.27, 3.996, 30.318], [1.535, 2.68, 30.323], [0.771, 6.632, 30.322], [4.62, 5.33, 30.348]]}, "structure_relaxed_in_r2scan": {"lattice_angstrom": [[6.153, 5.329, 0.0], [-7.692, 2.664, 0.0], [0.794, 2.985, 47.712]], "species": ["Te", "Te", "Te", "Te", "Pt", "Pt", "Pt", "Pt", "Pt", "Si", "Si", "Si", "Si", "Si", "Si", "Si", "C", "C", "C", "C", "C", "C", "C", "Si", "Si", "Si", "Si", "Si", "Si", "Si", "C", "C", "C", "C", "C", "C", "C", "Si", "Si", "Si", "Si", "Si", "Si", "Si", "C", "C", "C", "C", "C", "C", "C", "Si", "Si", "Si", "Si", "Si", "Si", "Si", "C", "C", "C", "C", "C", "C", "C", "Si", "Si", "Si", "Si", "Si", "Si", "Si", "C", "C", "C", "C", "C", "C", "C", "Si", "Si", "Si", "Si", "Si", "Si", "Si", "C", "C", "C", "C", "C", "C", "C", "Si", "Si", "Si", "Si", "Si", "Si", "Si", "C", "C", "C", "C", "C", "C", "C", "Si", "Si", "Si", "Si", "Si", "Si", "Si", "C", "C", "C", "C", "C", "C", "C", "Si", "Si", "Si", "Si", "Si", "Si", "Si", "Pt", "Pt", "Pt", "Pt", "Te", "Te", "Te", "Te", "Te", "Te", "Te", "Te", "Pt", "Pt", "Pt", "Pt", "Te", "Te", "Te", "Te", "Te", "Te", "Te", "Te", "Pt", "Pt", "Pt", "Pt", "Pt", "Pt", "Pt", "Pt", "Te", "Te", "Te", "Te", "Te", "Te", "Te", "Te", "Pt", "Pt", "Pt", "Pt", "Te", "Te", "Te", "Te"], "cartesian_positions_angstrom": [[0.719, 5.766, -14.777], [-2.67, 3.354, -13.776], [4.398, 4.206, -12.843], [0.294, 1.704, -12.884], [-4.694, 4.588, -12.735], [2.773, 6.468, -12.735], [-1.014, 5.023, -12.71], [1.522, 4.142, -12.698], [-5.956, 2.123, -12.692], [-1.499, 4.489, -10.474], [-3.096, 1.718, -10.486], [-0.001, 7.132, -10.419], [1.541, 4.422, -10.397], [-4.621, 4.443, -10.401], [4.616, 4.42, -10.292], [0.004, 1.78, -10.313], [-3.058, 3.537, -9.877], [-1.542, 0.883, -9.776], [1.52, 6.206, -9.762], [-0.008, 3.554, -9.754], [-1.531, 6.233, -9.735], [3.077, 3.545, -9.722], [-6.148, 3.572, -9.725], [-3.07, 3.548, -7.927], [1.534, 6.217, -7.878], [-0.003, 3.558, -7.866], [-1.542, 0.889, -7.868], [-1.534, 6.221, -7.858], [3.074, 3.548, -7.846], [-6.15, 3.561, -7.849], [-3.073, 5.317, -7.254], [-1.544, 2.666, -7.259], [-4.605, 2.668, -7.259], [3.076, 5.331, -7.243], [0.0, 5.33, -7.238], [-0.001, 0.005, -7.237], [1.533, 2.67, -7.227], [-4.609, 2.666, -5.358], [-3.075, 5.322, -5.355], [-1.543, 2.666, -5.356], [0.0, 5.33, -5.348], [-0.001, 0.002, -5.347], [1.536, 2.666, -5.342], [3.077, 5.33, -5.349], [-6.15, 3.551, -4.72], [3.079, 3.552, -4.72], [-3.076, 3.552, -4.719], [-1.54, 6.217, -4.72], [-1.539, 0.891, -4.72], [-0.004, 3.553, -4.718], [1.539, 6.219, -4.72], [-6.153, 3.553, -2.831], [3.077, 3.553, -2.831], [-3.077, 3.553, -2.831], [-1.538, 6.217, -2.831], [-1.538, 0.888, -2.831], [0.0, 3.553, -2.831], [1.538, 6.217, -2.831], [0.0, 1.776, -2.204], [1.538, 4.441, -2.204], [-4.615, 4.441, -2.204], [4.615, 4.441, -2.204], [-3.077, 1.776, -2.204], [-1.538, 4.441, -2.204], [0.0, 7.105, -2.204], [0.0, 1.776, -0.317], [1.538, 4.441, -0.317], [-4.615, 4.441, -0.317], [4.615, 4.441, -0.317], [-3.077, 1.776, -0.317], [-1.538, 4.441, -0.317], [0.0, 7.105, -0.317], [-4.615, 2.664, 0.307], [-3.077, 5.329, 0.307], [-1.538, 2.664, 0.307], [0.0, 5.329, 0.307], [0.0, 0.0, 0.307], [1.538, 2.664, 0.307], [3.077, 5.329, 0.307], [-4.615, 2.664, 2.2], [-3.077, 5.329, 2.2], [-1.538, 2.664, 2.2], [0.0, 5.329, 2.2], [0.0, 0.0, 2.2], [1.538, 2.664, 2.2], [3.077, 5.329, 2.2], [0.0, 1.776, 2.831], [1.538, 4.441, 2.831], [-4.615, 4.441, 2.831], [4.615, 4.441, 2.831], [-3.077, 1.776, 2.831], [-1.538, 4.441, 2.831], [0.0, 7.105, 2.831], [0.003, 1.787, 4.72], [1.542, 4.434, 4.721], [-4.627, 4.442, 4.721], [4.614, 4.428, 4.727], [-3.078, 1.778, 4.699], [-1.528, 4.449, 4.726], [-0.014, 7.114, 4.726], [-6.169, 3.562, 5.379], [3.075, 3.538, 5.38], [-3.077, 3.562, 5.3], [-1.539, 6.218, 5.391], [-1.534, 0.884, 5.3], [0.011, 3.563, 5.378], [1.528, 6.218, 5.3], [-3.079, 3.565, 7.158], [-1.535, 0.886, 7.158], [1.526, 6.221, 7.159], [0.006, 3.573, 7.294], [3.079, 3.539, 7.299], [-6.177, 3.558, 7.297], [-1.539, 6.219, 7.312], [-1.552, 2.652, 7.756], [-4.6, 2.67, 7.761], [3.06, 5.35, 7.754], [-0.04, 0.013, 7.932], [0.029, 5.359, 7.936], [-3.07, 5.295, 7.931], [1.529, 2.668, 7.979], [-1.888, 2.694, 9.586], [3.27, 5.618, 9.581], [-4.472, 2.373, 9.596], [5.601, 5.359, 9.802], [0.325, 5.776, 9.812], [-2.848, 4.842, 9.802], [1.493, 2.671, 9.89], [-0.376, 1.97, 11.153], [-4.655, 4.079, 11.133], [1.924, 4.622, 11.152], [-1.527, 6.212, 11.188], [-3.005, 1.6, 12.555], [3.869, 3.413, 12.75], [-6.634, 2.967, 12.746], [-0.256, 4.28, 12.747], [-2.221, 4.006, 15.432], [1.627, 2.669, 15.412], [0.862, 6.652, 15.411], [4.714, 5.347, 15.416], [-4.543, 3.55, 16.766], [-0.684, 2.233, 16.763], [-1.45, 6.224, 16.773], [2.395, 4.882, 16.762], [0.098, 4.445, 18.126], [-3.76, 5.767, 18.115], [-3.001, 1.776, 18.114], [-6.852, 3.115, 18.116], [-2.315, 3.991, 20.949], [1.532, 2.658, 20.951], [0.762, 6.653, 20.952], [4.609, 5.32, 20.954], [-4.618, 3.545, 22.127], [-0.772, 2.214, 22.127], [-1.542, 6.21, 22.129], [2.303, 4.878, 22.132], [0.012, 4.436, 23.576], [-3.833, 5.768, 23.575], [-3.063, 1.773, 23.574], [-6.91, 3.102, 23.574], [-2.293, 3.992, 24.76], [1.555, 2.659, 24.757], [0.787, 6.658, 24.759], [4.63, 5.326, 24.759], [-4.671, 3.54, 27.564], [-0.825, 2.185, 27.548], [-1.588, 6.203, 27.559], [2.26, 4.867, 27.549], [-6.978, 3.091, 28.915], [-3.131, 1.759, 28.904], [-3.897, 5.761, 28.911], [-0.052, 4.415, 28.864], [-2.342, 3.983, 30.251], [1.475, 2.648, 30.262], [0.71, 6.635, 30.261], [4.55, 5.317, 30.272]]}}], "notes_on_the_results": {"notes": ["the search could add or remove atoms at the chemical potentials given, as if from a reservoir, and the interface energy includes what that gained; had the two crystals been their only source, with pure elements left over, the same cells would give 1.22 J/m², or less if those elements reacted in turn"]}, "run_times": ["structure search with the learned potential PET-MAD (176 atoms): 598 s on 16 vCPUs (Intel Xeon).", "r²SCAN relaxation in our DFT code (176 atoms): 360 s on 16 vCPUs (Intel Xeon).", "r²SCAN single point in our DFT code (176 atoms): 1,210 s on 16 vCPUs (Intel Xeon)."]}